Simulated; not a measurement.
{"formula": "NaAg2F4", "space_group": "I4_1/amd", "property": "relaxed structure and formation energy", "method": {"name": "r²SCAN", "program": "dft", "known_error": "On oxides and halides in our tests, it missed measured formation enthalpies by 0.07 eV per atom and volumes by 1% on average. Its competing phases and elements may have used any of our builds. Put on one zero, their energies agreed within 0.13 meV per atom in nine of ten, but about one magnetic run in fifty ended in another state."}, "notes": ["The hull is built from a list of measured and predicted phases of these elements, in the same method. Most of those were relaxed by a learned potential and then loosely by DFT, which in a few left the potential's cell as it was.", "In our tests the cohesive energies of 22 transition metals missed by 0.4 eV per atom on average, and a compound carries its elements' errors in proportion.", "The formation energy is relative to bcc Na, fcc Ag and F₂ molecules.", "Without a U, r²SCAN can turn an insulating oxide or halide with moments into a metal.", "r²SCAN can give a metal moments that are too large, or that the real one lacks, and can choose the wrong order."], "caution": "Some of these results are doubtful; see the notes after them.", "values": {"formation_energy_eV_per_atom": -1.703, "energy_above_hull_meV_per_atom": 54, "cohesive_energy_eV_per_atom": 3.18, "band_gap_eV": 0.0, "states_at_fermi_level_per_eV_per_atom": 0.21, "unenhanced_sommerfeld_coefficient_mJ_per_K2_per_mol_of_atoms": 0.5, "density_g_per_cm3": 5.15, "volume_Å3_per_atom": 14.51, "magnetic_order": "ferromagnetic", "kind_of_order_is_decided_in_this_method": false, "net_moment_μB_per_formula_unit": 1.0, "dimensions_of_bonding": 3, "is_polar": false, "nearest_neighbours_Å": {"Ag–F": 2.23, "Na–F": 2.23}, "neighbours": {"Na": "8 F (4 at 2.23 and 4 at 3.01 Å)", "Ag": "6 F (4 at 2.23 and 2 at 2.59 Å) [AgF₆ octahedron, uneven bonds, angles 73 to 107°]", "F": "3 Ag (2 at 2.23 and 1 at 2.59 Å) and 2 Na at 2.23 and 3.01 Å"}, "shortest_distances_of_other_pairs_Å": {"Ag–Ag": 3.23, "Na–Ag": 3.6}, "lowest_mixture_of_other_formulas": [{"formula": "Ag3F4", "space_group": "I-42d", "share_of_atoms": 0.5, "formation_energy_eV_per_atom": -1.241, "structure_is_by_analogy": true}, {"formula": "Na2AgF4", "space_group": "P2_1/c", "share_of_atoms": 0.5, "formation_energy_eV_per_atom": -2.275, "structure_is_from": "the Materials Project"}], "energy_above_that_mixture_meV_per_atom": 54}, "structure": {"origin_choice": 2, "cell": {"a": 6.95, "c": 8.411}, "sites": [["Na", "4a", 0, 0.75, 0.125], ["Ag", "8d", 0, 0, 0.5], ["F", "16h", 0, 0.0595, 0.1964]], "relaxed_in": "r²SCAN", "before_relaxation": {"source": "a calculated one from the Alexandria database", "space_group": "I4_1/amd", "origin_choice": 2, "cell": {"a": 6.977, "c": 9.448}, "sites": [["Na", "4a", 0, 0.75, 0.125], ["Ag", "8d", 0, 0, 0.5], ["F", "16h", 0, 0.0495, 0.2188]]}}, "notes_on_the_results": {"notes": ["DFT reaches this structure both by itself and after a learned potential has taken the relaxation's first steps. No distortion of lower symmetry was looked for, except any that an order of spins or orbitals brings, so the crystal may be unstable against one.", "The states at the Fermi level are averaged over about 0.1 eV. Its bands overlap so little that this average may be what gives it most of them, so they and the Sommerfeld coefficient are only rough.", "Through its 8 F, Na shares faces with 4 Ag, edges with 4 Na, and corners with 12 Ag. Through its 6 F, Ag shares faces with 2 Na, edges with 6 Ag, and corners with 6 Na.", "Another structure of this formula, one built by analogy in space group P2_1/m, lies 38 meV per atom below the crystal. That structure has a formation energy of −1.742 eV per atom and 13.9 Å³ per atom, and is listed with 14 atoms in its primitive cell. On its own mesh of k-points, that structure's gap is 0.2 eV in r²SCAN (a full calculation may find another magnetic order, and a gap that differs by about 1 eV).", "The magnetic order is undecided, since the lowest states are too close to rank with confidence.", "Any gap is under 0.05 eV, as the valence and conduction bands touch or nearly do. They are at most 0.01 eV apart."]}, "run_times": {"relaxation_and_ground_state": ["The learned potential PET-MAD, first guess at the structure, which DFT may not use (14 atoms): 14 s on 4 vCPUs (AMD EPYC).", "r²SCAN single point, 15 runs: from 7 s (14 atoms, 5×5×5 k-mesh, light settings) to 31 s (28 atoms, 54 k-points, spin-polarised, light settings) on 4 vCPUs, summing to 4.5 min.", "r²SCAN single point, 5 runs (spin-polarised): from 11 s to 29 s (both of those: 14 atoms, 432 k-points) on 16 vCPUs (Intel Xeon), summing to 99 s.", "r²SCAN relaxation, 8 runs (spin-polarised): from 6 s (14 atoms, 72 k-points, 2 steps) to 59 s (28 atoms, 63 k-points, 5 steps) on 16 vCPUs (Intel Xeon), summing to 3.6 min.", "r²SCAN single point, 2 runs (14 atoms, 5×5×5 k-mesh, spin-polarised, light settings): 13 to 15 s each on 16 vCPUs (Intel Xeon).", "r²SCAN single point with band energies, 4 runs (14 atoms, 432 k-points, spin-polarised): from 14 s (bands at 3 k-points) to 40 s (bands at 350 k-points) on 16 vCPUs (Intel Xeon), summing to 99 s.", "Together these used 2.3 vCPU-hours."]}}